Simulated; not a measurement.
{"formula": "PdRh5Se8", "space_group": "F-43m", "property": "relaxed structure and formation energy", "method": {"name": "r²SCAN", "program": "dft", "known_error": "On compounds other than oxides and halides in our tests, it missed measured formation enthalpies by 0.06 eV per atom and volumes by 1.6% on average. Its competing phases and elements may have used any of our builds. Put on one zero, their energies agreed within 0.13 meV per atom in nine of ten, but about one magnetic run in fifty ended in another state."}, "notes": ["A learned potential took the relaxation's first steps, and DFT finished it. No distortion of lower symmetry was looked for, except any that an order of spins or orbitals brings, so the crystal may be unstable against one.", "The hull is built from a list of measured and predicted phases of these elements, in the same method. Most of those were relaxed by a learned potential and then loosely by DFT, which in a few left the potential's cell as it was.", "In our tests the cohesive energies of 22 transition metals missed by 0.4 eV per atom on average, and a compound carries its elements' errors in proportion.", "The states at the Fermi level are averaged over about 0.1 eV.", "A label such as Rh1 counts that element's sites, in the structure's order.", "The formation energy is relative to fcc Pd (ferromagnetic in r²SCAN, unlike the real metal; the moments lower that metal by about 10 meV per Pd atom), fcc Rh and trigonal Se.", "Our list of phases has no other structure of this formula, so none was compared."], "caution": "Some of these results are doubtful; see the notes after them.", "structure": {"cell": {"a": 10.355}, "sites": [["Pd", "4a", 0, 0, 0], ["Rh", "4c", 0.25, 0.25, 0.25], ["Rh", "16e", 0.626, 0.626, 0.626], ["Se", "16e", 0.3837, 0.3837, 0.3837], ["Se", "16e", 0.8638, 0.8638, 0.8638]], "relaxed_in": "r²SCAN", "before_relaxation": {"source": "a calculated one from the Alexandria database", "space_group": "F-43m", "cell": {"a": 10.436}, "sites": [["Pd", "4a", 0, 0, 0], ["Rh", "4c", 0.25, 0.25, 0.25], ["Rh", "16e", 0.6256, 0.6256, 0.6256], ["Se", "16e", 0.3838, 0.3838, 0.3838], ["Se", "16e", 0.8635, 0.8635, 0.8635]]}}, "values": {"formation_energy_eV_per_atom": -0.461, "energy_above_hull_meV_per_atom": 27, "cohesive_energy_eV_per_atom": 4.14, "band_gap_eV": 0.0, "states_at_fermi_level_per_eV_per_atom": 0.63, "unenhanced_sommerfeld_coefficient_mJ_per_K2_per_mol_of_atoms": 1.48, "density_g_per_cm3": 7.49, "volume_Å3_per_atom": 19.83, "magnetic_order": "none", "list_of_orders": [{"order": "spins opposed in 2/3 of the Rh1–Rh1 pairs at 7.32 Å (0.3 μB on Rh)", "energy_meV_per_magnetic_atom": -10.9}, {"order": "no moments", "energy_meV_per_magnetic_atom": 0}], "dimensions_of_bonding": 3, "is_polar": false, "nearest_neighbours_Å": {"Rh–Se": 2.4, "Pd–Se": 2.44}, "neighbours": {"Pd": "4 Se at 2.44 Å [PdSe₄ tetrahedron]", "Rh1": "4 Se at 2.40 Å [RhSe₄ tetrahedron]", "Rh2": "6 Se (3 at 2.47 and 3 at 2.51 Å) [RhSe₆ octahedron, angles 85 to 95°]", "Se1": "4 Rh (1 at 2.40 and 3 at 2.51 Å)", "Se2": "1 Pd at 2.44 Å and 3 Rh at 2.47 Å"}, "shortest_distances_of_other_pairs_Å": {"Rh–Rh": 3.63}, "lowest_mixture_of_other_formulas": [{"formula": "Rh2Se3", "space_group": "Pbcn", "share_of_atoms": 0.816, "formation_energy_eV_per_atom": -0.512, "structure_is_from": "the Materials Project"}, {"formula": "Pd7Se4", "space_group": "P2_12_12", "share_of_atoms": 0.112, "formation_energy_eV_per_atom": -0.302, "structure_is_from": "the Materials Project"}, {"formula": "Rh3Se4", "space_group": "C2/m", "share_of_atoms": 0.071, "formation_energy_eV_per_atom": -0.495, "structure_is_by_analogy": true}], "energy_above_that_mixture_meV_per_atom": 27}, "notes_on_the_results": {"notes": ["In a separate calculation of its elastic constants at 0 K, a strain lowered the structure's energy, so it came out mechanically unstable. These values are for it undistorted.", "Through its 4 Se, Pd shares corners with 12 Rh. Through its 4 Se, Rh1 shares corners with 12 Rh (Rh–Se–Rh 122°). Through its 6 Se, Rh2 shares edges with 6 Rh, and corners with 3 Pd and 3 Rh (Rh–Se–Rh 122°).", "No order of the spins is lower than this one, of those found from five collinear starts. The list's distances and energies, per magnetic atom, are from rougher runs with fewer k-points, on the structure relaxed from parallel spins. With the two compared states relaxed and with the full k-points, the lowest of them lies 27 meV per magnetic atom below this state, but it repeats an order of the crystal's own cell in a larger one, and isn't counted. In a metal such a difference can come from the two cells' k-meshes alone. The atoms that count as magnetic here are 1/5 of the Rh."]}, "run_times": {"relaxation_and_ground_state": ["The learned potential PET-MAD, first guess at the structure, which DFT may not use (14 atoms): 8 s on 4 vCPUs (AMD EPYC).", "r²SCAN single point, 8 runs (14 atoms): from 14 s (5×5×5 k-mesh, light settings) to 42 s (5×5×5 k-mesh, spin-polarised, light settings) on 4 vCPUs (Intel Xeon), summing to 3.5 min.", "r²SCAN single point, 3 runs (28 atoms, spin-polarised): from 45 s (64 k-points, light settings) to 2.8 min (216 k-points) on 16 vCPUs (Intel Xeon), summing to 6.1 min.", "r²SCAN relaxation, 2 runs (14 atoms, 5×5×5 k-mesh, spin-polarised, 4 steps): 23 to 25 s each on 16 vCPUs (Intel Xeon).", "r²SCAN single point, 2 runs (28 atoms, spin-polarised): 81 s (64 k-points, light settings) and 10 min (150 k-points) on 16 vCPUs (Intel Xeon).", "r²SCAN single point (28 atoms, 150 k-points, spin-polarised): 14 min on 32 vCPUs (Intel Xeon).", "r²SCAN relaxation (28 atoms, 150 k-points, 9 steps): 45 min on 16 vCPUs (Intel Xeon).", "r²SCAN single point with band energies (14 atoms, 6×6×6 k-mesh, bands at 47 k-points): 13 s on 16 vCPUs (Intel Xeon).", "Together these used 25 vCPU-hours."]}}